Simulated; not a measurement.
{"formula": "Y3In3Al", "space_group": "C2/m", "property": "Bader charges", "method": {"name": "r²SCAN, with Bader's analysis of the density", "program": "our DFT code", "known_error": "In our tests on over 100 crystals, our DFT code's and VASP's mean charges of an element differed by 0.01 e in the median, and by about 0.3 e at most, in perchlorates, where our DFT code's match a calculation with all the electrons."}, "notes": ["Sites are numbered by element in the order of the structure's list, and are given only where an element's atoms differ by 0.05 e or more.", "A Bader charge is not an oxidation state: in a salt it's usually smaller, and in an alloy it also counts how the atoms share the space.", "Our own script averages the atoms' charges, and gives any maximum of the density on a bond between two like atoms of a non-metal or metalloid to those atoms.", "Electrons between the atoms, as in an electride, count as an atom's unless the density has a maximum there."], "caution": "The crystal's structure or ground state is in some doubt; see the notes after the results.", "structure": {"cell": {"a": 11.316, "b": 4.54, "c": 15.052, "beta": 108.99}, "sites": [["Y", "4i", 0.0219, 0, 0.3787], ["Y", "4i", 0.1037, 0, 0.9232], ["Y", "4i", 0.2356, 0, 0.2283], ["In", "4i", 0.3607, 0, 0.4583], ["In", "4i", 0.3827, 0, 0.9242], ["In", "4i", 0.483, 0, 0.7704], ["Al", "4i", 0.2671, 0, 0.6188]], "relaxed_in": "r²SCAN", "starting_structure": "a calculated one from the Alexandria database"}, "values": {"mean_charges_e": {"Y": 1.53, "In": -1.5, "Al": -0.1}, "charges_of_unlike_sites_e": {"Y1": 1.51, "Y2": 1.57, "Y3": 1.52, "In1": -1.28, "In2": -1.56, "In3": -1.66}, "mean_basin_volumes_Å3": {"Y": 18.8, "In": 35.0, "Al": 21.4}}, "ground_state": {"method": "r²SCAN", "program": "our DFT code", "energy_above_hull_meV_per_atom": 30, "magnetic_order": "antiferromagnetic", "kind_of_order_is_decided_in_this_method": false}, "notes_on_the_results": {"notes": ["The remaining notes are on the crystal's structure and ground state.", "The magnetic order is undecided, since the lowest states are too close to rank with confidence. DFT often gives a metal weak moments that the real one lacks, so this one's may not be real."]}, "run_times": {"this_property": ["Our DFT code, r²SCAN single point with Bader charges (28 atoms, 150 k-points, spin-polarised): 2.9 min on 16 vCPUs (AMD EPYC)."]}}